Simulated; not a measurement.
{"formula": "BaZnOS", "space_group": "Cmcm", "property": "relaxed structure and ground state", "method": {"name": "B3LYP", "program": "dft", "in_general": "The crystal is relaxed with density functional theory in a plane-wave PAW code, using B3LYP, a hybrid functional that was fitted to molecules, with a fifth of exact exchange, with spin. DFT starts from a learned potential's guess (PET-MAD or PET-OMat) where that lies near the starting structure, and from the starting structure too where the guess goes far. A few collinear magnetic orders are tried wherever a moment survives, and the relaxation keeps the starting symmetry unless such an order lowers it. All this is at 0 K, for perfectly ordered crystals, without zero-point energy, spin–orbit coupling, a Hubbard U or long-range dispersion forces. Here r²SCAN relaxes each crystal first and searches its magnetic orders. B3LYP then relaxes it again on a coarser k-mesh, and its energy is corrected to the usual mesh by the change that r²SCAN shows between the two. In HSE06, where we tested it, that leaves an error of about 2 meV per atom in an insulator, and up to 20 in a metal. Where both functionals give a crystal no moments and a gap of over 0.15 eV, and r²SCAN shows that the coarser mesh displaces its structure, that is corrected in the same way."}, "values": {"volume_Å3_per_atom": 20.52, "density_g_per_cm3": 5.07, "formation_energy_eV_per_atom": -2.021, "band_gap_eV": 3.8, "least_direct_gap_eV": 3.8, "magnetic_order": "none"}, "structure": {"cell": {"a": 4.009, "b": 13.177, "c": 6.213}, "sites": [["Ba", "4c", 0, 0.3909, 0.25], ["Zn", "4c", 0, 0.095, 0.25], ["O", "4a", 0, 0, 0], ["S", "4c", 0, 0.6907, 0.25]], "relaxed_in": "B3LYP", "starting_structure": "a measured one from the Crystallography Open Database", "before_relaxation": {"space_group": "Cmcm", "cell": {"a": 3.962, "b": 12.854, "c": 6.117}, "sites": [["Ba", "4c", 0, 0.3921, 0.25], ["Zn", "4c", 0, 0.0978, 0.25], ["O", "4a", 0, 0, 0], ["S", "4c", 0, 0.6939, 0.25]]}}, "measured": ["Measured at 240 K: a = 3.962 Å, b = 12.854 Å and c = 6.117 Å (Broadley et al., Inorganic Chemistry, 2005; COD 4310117). The relaxed volume is 5.4% larger. In the measured cell, the relaxed fractional coordinates put every atom within 0.05 Å of its measured place."], "notes_on_the_results": {"notes": ["Relaxed BaZnOS: space group Cmcm, 8 atoms in the primitive cell, 20.52 Å³ per atom, 5.07 g/cm³", "Neighbours: Ba has 4 O at 2.92 Å and 4 S (2 at 3.29 and 2 at 3.31 Å) [1 more S at 3.95 Å]. Zn has 2 O at 1.99 Å (102° apart) and 2 S at 2.37 Å [ZnO₂S₂ tetrahedron, angles 102 to 116°]. O has 2 Zn at 1.99 Å (180° apart) and 4 Ba at 2.92 Å. S has 2 Zn at 2.37 Å (116° apart) and 4 Ba (2 at 3.29 and 2 at 3.31 Å). The shortest Ba–Zn distance is 3.35 Å and Zn–Zn 3.99 Å.", "Formation energy: −2.021 eV per atom, from bcc Ba (space group Im-3m), hcp Zn (space group P6_3/mmc), O₂ molecules and orthorhombic S₈ (space group Fddd).", "Magnetism: no moments.", "r²SCAN had relaxed the crystal to 19.53 Å³ per atom.", "Band gap (B3LYP): 3.80 eV, direct, at Γ. On this structure r²SCAN's gap is 2.75 eV, and direct."]}, "run_times": {"this_calculation": ["r²SCAN single point, 4 runs (8 atoms): from 6 s (60 k-points, spin-polarised) to 12 s (240 k-points) on 4 vCPUs (Intel Xeon), summing to 37 s.", "r²SCAN relaxation (8 atoms, 60 k-points, 6 steps): 13 s on 4 vCPUs (Intel Xeon).", "B3LYP relaxation (8 atoms, 45 k-points, 6 steps): 40 s on 16 vCPUs (Intel Xeon).", "r²SCAN single point with band energies, 2 runs (8 atoms, 72 k-points): 5 s (bands at 8 k-points) and 9 s (bands at 82 k-points) on 4 vCPUs (AMD EPYC).", "B3LYP single point (8 atoms, 72 k-points): 14 s on 16 vCPUs (Intel Xeon).", "Together these used 19 vCPU-minutes."]}}